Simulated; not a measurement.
{"formula": "Ga3AlO6", "space_group": "P-1", "property": "point defect", "of": {"defect": "interstitial H"}, "method": {"name": "HSE06 supercell at one k-point, with the atoms held where r²SCAN left them after a search in PBEsol, and corrected for its size", "program": "VASP 6.6.1, with our DFT code for the band gap and the permittivities, and pydefect 0.10.1 for the correction", "known_error": "Hydrogen's levels were 0.09 eV from measured ones on average in eight semiconductors, though in wide gaps it came out deep where a shallow state is also seen."}, "notes": ["Charges from +1 to −1 were calculated, in a supercell of 100 atoms whose images lie 10.4 Å apart. There, at one mean-value k-point, away from Γ, VASP relaxed eleven defect structures with PBEsol, and then, with r²SCAN, the best at each charge that the defect held. A relaxation stops, often at its first step in the second functional, once it is predicted to gain under 4 meV more in the first or 8 meV in the second, and that gain is counted. One that runs out of steps may have up to 50 meV left. The size correction (after Kumagai and Oba) uses a static permittivity of 9.2 to 11.9 by axis.", "Only its likeliest places were calculated, so a lower one may have been missed. Only the nearest neighbours are listed, so longer bonds may be left out.", "The remaining notes are on the crystal's structure and ground state.", "The gap in r²SCAN is typically 20 to 30% too narrow, by our tests."], "caution": "Some of these results are doubtful; see the notes after them.", "structure": {"cell": {"a": 6.001, "b": 6.244, "c": 6.498, "alpha": 71.31, "beta": 62.51, "gamma": 76.06}, "sites": [["Ga", "2i", 0.0764, 0.3186, 0.1892], ["Ga", "2i", 0.1054, 0.1787, 0.7049], ["Ga", "2i", 0.401, 0.8149, 0.2957], ["Al", "2i", 0.4206, 0.6808, 0.8207], ["O", "2i", 0.0618, 0.6551, 0.0613], ["O", "2i", 0.1294, 0.9929, 0.248], ["O", "2i", 0.2335, 0.3286, 0.3884], ["O", "2i", 0.2851, 0.6709, 0.6145], ["O", "2i", 0.3706, 0.998, 0.7633], ["O", "2i", 0.4497, 0.352, 0.9365]], "relaxed_in": "r²SCAN", "starting_structure": "an ordered model of a disordered alloy, made by putting other elements into a structure from the Materials Project or the Crystallography Open Database and relaxing it with the learned potential PET-OMat"}, "values": {"host_band_gap_eV": 4.63, "stable_charges": [1, -1], "transition_levels": [{"charges": "+1/-1", "above_valence_band_eV": 4.22, "below_conduction_band_eV": 0.41}]}, "ground_state": {"method": "r²SCAN", "program": "our DFT code", "energy_above_hull_meV_per_atom": 3, "magnetic_order": "none"}, "notes_on_the_results": {"notes": ["VASP then ran HSE06 on two of the defect's structures and on the perfect cell, with the atoms held. Those are the states that were stable in r²SCAN or might become so, and the hybrid hasn't tested any other charge. The valence-band top is the perfect cell's highest level, moved by r²SCAN's step from its k-point to the true top, and the gap of 4.6 eV is HSE06's by our DFT code.", "As the Fermi level rises through the gap, the defect's charge goes from +1 to −1. (+1/−1) lies 4.22 eV above the valence-band top and 0.41 eV below the conduction-band bottom. It takes more than one electron at once (negative U), and there the charge 0 lies 0.37 eV higher by a hydrogen-like estimate.", "Counting from the valence-band top, the study from r²SCAN's energies, in the same gap, has (+1/−1) at 4.15 eV.", "At a charge of +1, it has 1 O at 1.09 Å. At a charge of −1, it has 2 Ga at 1.65 Å.", "HSE06 often makes so wide a gap too narrow, by a few tenths of an eV or, in the widest, by over 2 eV, so levels may lie further from one edge or both than is given, and one just inside the true gap may be missed."]}, "run_times": {"this_property": ["Our DFT code, r²SCAN single point (20 atoms, 48 k-points): 13 s on 4 vCPUs (AMD EPYC).", "Our DFT code, HSE06 single point with band energies (20 atoms, 3×3×3 k-mesh, bands at 2 k-points): 47 s on 16 vCPUs (AMD EPYC).", "Our DFT code, r²SCAN single point with band energies (20 atoms, 100 k-points, bands at 4 k-points): 10 s on 16 vCPUs (AMD EPYC).", "Our DFT code, r²SCAN DFPT Γ-point phonons, permittivity and Born charges with their ground state (20 atoms, 48 k-points, further k-points of its own for the field's response): 53 s on 16 vCPUs (AMD EPYC).", "pydefect, finite-size charge corrections, 13 runs: 2 to 3 s each on 4 vCPUs, summing to 30 s.", "Its runs, timed or not, include those on the perfect crystal, and the semilocal search for the defect's structures."]}}